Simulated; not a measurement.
{"formula": "Cu2InGaTe4", "space_group": "I-4", "property": "Seebeck coefficient against doping and temperature", "of": {"carriers": "holes"}, "method": {"name": "Boltzmann equation at a constant relaxation time, on r²SCAN's bands with spin–orbit coupling and without rVV10", "program": "The DFT code and BoltzTraP2 26.3.1", "known_error": "In our tests on 18 doped crystals with gaps under 1 eV in r²SCAN, it missed 76 measured coefficients by 24 μV/K in the median, and nine in ten by under 100."}, "notes": ["BoltzTraP2 interpolated the bands from 214 k-points that symmetry leaves distinct, and misses further points near the edges by about 1 meV.", "The undoped values hang on the gap, and the coefficient above all on the assumption that electrons and holes have the same relaxation time. At 300 and 600 K they hold only for a perfect crystal, since a real one's defects can outnumber so few carriers. At 300 K the coefficient can be tens of μV/K off, since the sums count no state over 18 kT from the Fermi level.", "Each mass is that of one parabolic band with as many holes and the same conductivity or Seebeck coefficient. Those are of the holes alone, and count the undoped crystal's own among them.", "The values without an axis are for grains of all orientations side by side.", "While one sign of carrier conducts, the coefficient depends on how the relaxation time changes with energy, and not on its length. The second set of values has scattering in proportion to the density of states, which in doped crystals missed measurements by more, nearly always falling short, and sometimes had the wrong sign.", "Doping only moves the Fermi level in the static crystal's bands, which is crude at 10²¹ per cm³. Phonon drag and polarons are left out, and whether the crystal can be so doped or so heated isn't calculated.", "The remaining notes are on the crystal's structure and ground state.", "r²SCAN+rVV10 puts Cu's and Ag's filled d levels too high, so such a compound's gap is typically 0.6 to 1.1 eV too narrow, and can close.", "With spin–orbit coupling a gap in r²SCAN+rVV10 is usually too narrow, so it needn't be nearer the real one than the gap without."], "caution": "Some of these results are doubtful; see the notes after them.", "values": {"net_doping_per_cm3": [1e+18, 1e+19, 1e+20, 1e+21], "seebeck_coefficient_microvolt_per_K": {"300 K": [439, 248, 93, 34], "600 K": [496, 345, 168, 67], "900 K": [-20, 368, 225, 97]}, "seebeck_coefficient_with_scattering_by_density_of_states_microvolt_per_K": {"300 K": [360, 183, 52, 7], "600 K": [-38, 264, 104, 16], "900 K": [-273, 2, 142, 28]}, "seebeck_coefficient_by_axis_microvolt_per_K": {"a": {"300 K": [438, 248, 93, 34], "600 K": [494, 345, 168, 67], "900 K": [-43, 364, 225, 96]}, "c": {"300 K": [440, 247, 93, 32], "600 K": [500, 344, 167, 66], "900 K": [33, 374, 225, 99]}}, "conductivity_over_relaxation_time_1e18_per_ohm_m_s": {"300 K": [0.062, 0.61, 5.6, 41], "600 K": [0.059, 0.56, 5.3, 40], "900 K": [0.21, 0.54, 4.9, 39]}, "conductivity_over_relaxation_time_by_axis_1e18_per_ohm_m_s": {"a": {"300 K": [0.062, 0.61, 5.6, 42], "600 K": [0.059, 0.56, 5.3, 41], "900 K": [0.22, 0.54, 4.9, 39]}, "c": {"300 K": [0.062, 0.61, 5.6, 40], "600 K": [0.058, 0.56, 5.2, 39], "900 K": [0.19, 0.53, 4.9, 38]}}, "undoped_seebeck_coefficient_microvolt_per_K": {"300 K": -566, "600 K": -272, "900 K": -169}, "undoped_seebeck_coefficient_with_scattering_by_density_of_states_microvolt_per_K": {"300 K": -778, "600 K": -386, "900 K": -261}, "undoped_seebeck_coefficient_by_axis_microvolt_per_K": {"a": {"300 K": -577, "600 K": -285, "900 K": -190}, "c": {"300 K": -541, "600 K": -243, "900 K": -120}}, "undoped_conductivity_over_relaxation_time_1e18_per_ohm_m_s": {"300 K": 0.00011, "600 K": 0.027, "900 K": 0.23}, "undoped_conductivity_over_relaxation_time_by_axis_1e18_per_ohm_m_s": {"a": {"300 K": 0.00011, "600 K": 0.028, "900 K": 0.25}, "c": {"300 K": 9.7e-05, "600 K": 0.025, "900 K": 0.21}}, "undoped_carriers_of_each_sign_per_cm3": {"300 K": 240000000000000.0, "600 K": 9.4e+16, "900 K": 1.3e+18}, "fermi_level_below_the_valence_band_top_eV": {"300 K": [-0.06, 0.01, 0.11, 0.39], "600 K": [-0.18, -0.06, 0.09, 0.38], "900 K": [-0.29, -0.16, 0.04, 0.36]}, "conductivity_mass_in_electron_masses": {"300 K": [0.45, 0.46, 0.5, 0.68], "600 K": [0.5, 0.5, 0.53, 0.7], "900 K": [0.55, 0.55, 0.58, 0.72]}, "seebeck_mass_in_electron_masses": {"300 K": [0.65, 0.67, 0.72, 1.1], "600 K": [0.72, 0.73, 0.78, 1.1], "900 K": [0.81, 0.82, 0.86, 1.2]}, "highest_power_factor_over_relaxation_time_1e10_W_per_m_K2_s": {"300 K": 5.1, "600 K": 18, "900 K": 37}, "doping_at_that_power_factor_per_cm3": {"300 K": 5e+19, "600 K": 1e+21, "900 K": 1e+21}, "seebeck_coefficient_at_that_power_factor_microvolt_per_K": {"300 K": 127, "600 K": 67, "900 K": 97}, "with_a_coefficient_of_at_least_100_microvolt_per_K": {"highest_power_factor_over_relaxation_time_1e10_W_per_m_K2_s": {"600 K": 17, "900 K": 37}, "doping_at_that_power_factor_per_cm3": {"600 K": 3e+20, "900 K": 9e+20}, "seebeck_coefficient_at_that_power_factor_microvolt_per_K": {"600 K": 101, "900 K": 100}}, "gap_of_these_bands_eV": 0.47}, "structure": {"cell": {"a": 6.096, "c": 12.202}, "sites": [["Cu", "2a", 0, 0, 0], ["Cu", "2c", 0, 0.5, 0.25], ["In", "2b", 0, 0, 0.5], ["Ga", "2d", 0, 0.5, 0.75], ["Te", "8g", 0.2273, 0.2377, 0.1299]], "relaxed_in": "r²SCAN+rVV10", "starting_structure": "a calculated one from the Materials Project"}, "ground_state": {"method": "r²SCAN+rVV10", "program": "dft", "energy_above_hull_meV_per_atom": 4, "magnetic_order": "none"}, "notes_on_the_results": {"notes": ["The undoped crystal's own electrons and holes change the coefficient by 10 μV/K or more up to 10¹⁸ per cm³ at 600 K and up to 10¹⁹ at 900 K, and the second set's often at heavier doping and lower temperature too. Those values, of which some even have their sign reversed, hang on the gap, and on giving electrons and holes the same relaxation time. r²SCAN usually makes a gap too narrow. HSE06 gives these bands a gap of 1.00 eV.", "The bands have a gap of 0.47 eV, against a gap of 0.66 eV without spin–orbit coupling.", "Within 0.3 eV of their top, the valence bands have maxima at Γ (one valley) and at Γ (one valley, 0.02 eV lower).", "The highest power factor is sought among the dopings of 10¹⁷ to 10²¹ per cm³ that give the coefficient the carriers' own sign, and leave the Fermi level within 0.5 eV of the gap. At 600 and 900 K it is still rising at one of those limits. At 600 and 900 K its coefficient is under 100 μV/K in size, so the carriers' own conduction of heat would leave a poor thermoelectric."]}, "run_times": {"this_property": ["r²SCAN single point, 2 runs (8 atoms): 5 s (4×4×4 k-mesh) and 12 s (200 k-points) on 4 vCPUs (AMD EPYC 9R45).", "r²SCAN single point with band energies, 2 runs (8 atoms, 5×5×5 k-mesh): 9 s (bands at 3 k-points) and 25 s (bands at 97 k-points) on 4 vCPUs (Intel Xeon 6975P-C).", "r²SCAN+SOC single point with band energies, 4 runs (8 atoms, 75 k-points): from 14 s (bands at 21 k-points) to 40 s (bands at 112 k-points) on 16 vCPUs (AMD EPYC), summing to 1.7 min.", "BoltzTraP2, band interpolation and Boltzmann transport (8 atoms, 14 bands, 214 irreducible k-points): 15 s on 4 vCPUs (AMD EPYC).", "BoltzTraP2, band interpolation and search for valleys (8 atoms, 14 bands, 214 irreducible k-points): 12 s on 4 vCPUs (AMD EPYC).", "Together these used 33 vCPU-minutes."]}}